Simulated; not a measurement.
{"formula": "CaCrO3", "space_group": "C2/c", "property": "magnetocrystalline anisotropy and orbital moments", "method": {"name": "r²SCAN with spin–orbit coupling, in the projected form, by second variation, without the spins' canting", "program": "dft", "known_error": "Our tests hardly cover such a crystal, and so don't give its error. r²SCAN has no unique form for spins that can tilt. On 60 random magnets with small cells, in the DFT code but with older PAW data and coarser k-meshes, the spin–orbit part in its multicollinear form, which we trust less, differed from the projected form's by a median of 21%, and had the other sign for 6."}, "notes": ["An element's sites are numbered as they come in the structure.", "The remaining notes are on the crystal's structure and ground state.", "r²SCAN+U can choose the wrong magnetic order, or give one to a crystal that really has none.", "With a U, an order of the d orbitals can distort a crystal far more than it really does."], "caution": "Some of these results are doubtful; see the notes after them.", "values": {"anisotropy_constant_MJ_per_m3": 0.25, "anisotropy_energy_meV_per_magnetic_atom": 0.083, "easy_axis": "[1 0 0.45]", "hard_axis": "[0.22 0 1]", "direction_is_clear_of_the_known_error": null, "orbital_moments_μB": {"spins along [1 0 0.45]": {"Cr": -0.033, "O1": 0.003}, "spins along b": {"Cr": -0.027, "O1": 0.0}}}, "structure": {"cell": {"a": 9.036, "b": 5.354, "c": 5.335, "beta": 125.67}, "sites": [["Ca", "4e", 0, 0.2414, 0.25], ["Cr", "4c", 0.25, 0.25, 0], ["O", "4e", 0, 0.6779, 0.25], ["O", "8f", 0.2105, 0.0032, 0.6979]], "relaxed_in": "r²SCAN+U (U = 1 eV on Cr)", "starting_structure": "a calculated one from the Open Quantum Materials Database"}, "ground_state": {"method": "r²SCAN+U", "program": "dft", "energy_above_hull_meV_per_atom": 56, "magnetic_order": "antiferromagnetic"}, "notes_on_the_results": {"notes": ["In the calculated order, spins are parallel out to 3.67 Å, and opposed in all of the Cr–Cr pairs at 3.78 Å and in all at 5.25 Å. The real crystal's pattern can be another.", "These values may be far off, even in sign, since it is an insulator whose Cr has 2 of one spin's d orbitals, and none of the other's, over 80% full.", "Spin–orbit coupling is added to the collinear state by second variation. In r²SCAN the spin moments within atomic spheres are Cr ±1.56, O1 ±0.05 μB. This calculation leaves out the U, so its moments and gap differ from the ground state's. Without spin–orbit coupling, and on a rough k-mesh, the gap is about 0.3 eV.", "The easiest direction comes out as [1 0 0.45]. Spins along b cost 0.083 meV per magnetic atom more, and along [0.22 0 1], the hardest, 0.122. The barrier between the first two is K = 0.254 MJ/m³, to within about 0.001 from the k-points and their smearing. In our tests on insulators semilocal functionals have missed by as much as this K, so which direction is easiest is in some doubt.", "In meV per magnetic atom, the energy along b less that along [1 0 0.45] is made of +0.073 from spin–orbit coupling in second variation and +0.010 from the dipolar fields between the atoms (without a sample's shape). Half the change in each element's spin–orbit energy is Ca +0.000, Cr +0.069, O +0.004. That splits what two elements cause together equally between them, and would add up to the first part if second order were exact.", "Orbital moments are means over a site's atoms, projected on orthogonalised (Löwdin) atomic orbitals, in second variation, and positive where parallel to the atom's spin.", "The dipolar part is summed over the spin density of the run without spin–orbit coupling. It leaves out each atom's field on itself, taking an atom to be all the points that lie nearest to it.", "In its projected form, r²SCAN sees the spin density only along the direction that is being tested, so a tilt of the spins away from that direction has no exchange field. Symmetry lets the spins cant when they lie along some of these directions. The projected form leaves out the energy of that canting, which can exceed the whole anisotropy, and reverse its sign. Second variation in the multicollinear form, which includes canting but can also give an ion a false anisotropy, above all one of spin ½, would make the whole energy along b less that along [1 0 0.45] +0.034 meV per magnetic atom, in place of +0.083, and [4 0 −1] the easiest direction.", "The finest k-mesh has 576 points, with a smearing of 0.05 eV. The directions are compared by their free energies at that smearing. The PAW data and the cutoff, of 594 eV, are the defaults of the DFT code.", "The anisotropy is for 0 K, and includes the dipolar energy. We haven't tested the orbital moments against measurements. The anisotropy belongs to the distorted crystal, and can be quite different in space group R-3c, with which the relaxation began.", "The remaining notes are on the crystal's structure and ground state.", "The crystal's relaxation began in space group R-3c with 10 atoms in the primitive cell, and didn't keep that symmetry.", "Another structure of this formula, one from the Materials Project in space group Pnma, lies 11 meV per atom below the crystal.", "In our tests on oxides of tetravalent or pentavalent Cr, so narrow a gap in r²SCAN with a U was typically a quarter of HSE06's. So it may be several times too narrow, though the only one that we could set against measurement was too wide."]}, "run_times": {"this_property": ["r²SCAN single point (20 atoms, 72 k-points, spin-polarised): 89 s on 4 vCPUs (Intel Xeon).", "NumPy and SciPy, dipolar sum over the spin density: 24 s on 4 vCPUs (Intel Xeon).", "r²SCAN single point with force-theorem magnetic anisotropy, continued from the converged state, 2 runs (20 atoms, 72 k-points, 576-point k-mesh for the non-self-consistent bands, spin-polarised): 13 to 15 min each on 4 vCPUs (Intel Xeon).", "Together these used 2.0 vCPU-hours."]}}